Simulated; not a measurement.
{"formula": "InSbTe3", "space_group": "R3m", "property": "Mössbauer parameters", "of": {"nucleus": "121Sb"}, "method": {"name": "r²SCAN+rVV10", "program": "dft", "known_error": "In our tests its isomer shifts missed 16 measured ones by 0.5 mm/s on average, and its quadrupole couplings missed 83 measured ones of various elements, three of them Sb's, by 10% in the median."}, "notes": ["The parameters are for atoms at rest. The coupling is eQVzz, for a tabulated quadrupole moment Q of −543 mb (Stone, IAEA, INDC(NDS)-0833, 2021).", "The isomer shift is against InSb, from the density at the nucleus by a straight line that is fitted to measured shifts. In our tests that line put InSb itself at +0.47 mm/s, and not at zero. How well it ranks similar crystals hasn't been tested.", "Spin–orbit coupling is left out, which can move the gradients at and beside In, Sb and Te. In our tests it moved some heavy elements' by next to nothing, and Bi's in Bi₂Se₃ by over half.", "The remaining notes are on the crystal's structure and ground state.", "Without spin–orbit coupling, a narrow gap in r²SCAN+rVV10 of a compound of Sb, Te, Hg or Tl can be too wide as well as too narrow.", "With spin–orbit coupling a gap in r²SCAN+rVV10 is usually too narrow, so it needn't be nearer the real one than the gap without."], "values": {"sites": {"Sb": {"isomer_shift_mm_per_s": -5.91, "quadrupole_coupling_mm_per_s": -0.16, "Vzz_1e21_V_per_m2": 0.37, "asymmetry": 0, "Vzz_axis": "along c"}}}, "structure": {"cell": {"a": 4.277, "c": 30.42}, "sites": [["In", "3a", 0, 0, 0], ["Sb", "3a", 0, 0, 0.205], ["Te", "3a", 0, 0, 0.3826], ["Te", "3a", 0, 0, 0.604], ["Te", "3a", 0, 0, 0.8165]], "relaxed_in": "r²SCAN+rVV10", "starting_structure": "a calculated one, made by putting other elements into a structure from the Materials Project or the Crystallography Open Database and relaxing it with the learned potential PET-OMat"}, "ground_state": {"method": "r²SCAN+rVV10", "program": "dft", "energy_above_hull_meV_per_atom": 12, "magnetic_order": "none"}, "notes_on_the_results": {"notes": ["By Löwdin's projections, Sb's valence shell holds 1.92 s and 2.76 p electrons, of which the p orbital along the axis of Vzz holds 0.91 electrons, and the two across it 0.92 each on average. These counts move charge from anions to cations, so they compare only between sites with like neighbours, and to about 0.03 electron. So small an imbalance says little about the gradient. In a few test crystals an s electron was worth about −19 mm/s of shift, and a p electron +1."]}, "run_times": {"this_property": ["r²SCAN+rVV10 single point with electric field gradients (5 atoms, 338 k-points): 11 s on 4 vCPUs (AMD EPYC).", "r²SCAN+rVV10 single point (5 atoms, 338 k-points): 14 s on 4 vCPUs (AMD EPYC).", "Together these used 1.7 vCPU-minutes."]}}